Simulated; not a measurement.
{"formula": "TlBr", "space_group": "Pm-3m", "property": "the electronic and static permittivities, Born charges and optical vibrations at Γ", "method": {"name": "the dielectric response, starting from the crystal as relaxed in BLYP", "program": "our DFT code", "run_in": "BLYP", "as_run": ["Our DFT code calculated the response to a field and the vibrations at Γ by perturbation theory in BLYP, for the relaxed crystal."], "by_quantity": ["birefringence: BLYP, of the electrons alone, at long wavelengths; in size", "refractive index: BLYP, of the electrons alone, at long wavelengths"], "in_general": "Perturbation theory gives the electronic permittivity and, except in most magnets, the Born charges. Where it can't take the ground state's functional, another stands in. Harmonic vibrations give the ions' part. Against measurements, r²SCAN's electronic permittivity was typically 5% off (HSE06's 2%), at worst 31% high or 66% low, and the top frequency 3%. Across 120 crystals, r²SCAN's static permittivity was typically 4% off below 20, and 21% above. Our DFT code gives the electrons' response and force constants. A repeat uses VASP. Our own scripts take slopes where runs give only forces or Berry phases, impose symmetry and sum rules, find the modes, and apply Gonze and Lee's formulas."}, "notes": ["Our DFT code calculated the response to a field and the vibrations at Γ by perturbation theory in BLYP, for the relaxed crystal."], "caution": "Some of these results are doubtful; see the notes after them.", "structure": {"cell": {"a": 4.189}, "sites": [["Tl", "1a", 0, 0, 0], ["Br", "1b", 0.5, 0.5, 0.5]], "relaxed_in": "BLYP", "starting_structure": "a measured one from the Crystallography Open Database"}, "values": {"electronic_permittivity": 5.05, "static_permittivity": null, "refractive_index": 2.248, "birefringence": 0, "lowest_optical_vibration_at_Γ_in_cm⁻¹": -27, "highest_vibration_at_Γ_without_the_longitudinal_shift_in_cm⁻¹": -27, "highest_vibration_at_Γ_with_the_longitudinal_shift_in_cm⁻¹": 90}, "notes_on_the_results": {"notes": ["Electronic permittivity ε∞, with the ions held: 5.05. Well below the gap and above the vibrations, the mean gives a refractive index of 2.248.", "Born charges in e, as means over directions: Tl +1.97, Br −1.97.", "The static permittivity is too unsure to count as a result. A vibration at Γ is imaginary, at 27i cm⁻¹, so in BLYP the crystal would distort, unless zero-point motion or heat holds it. The ions' response holds only at a minimum. Moving the atoms along the vibration at 27i cm⁻¹ would lower the space group to P4mm, R3m or Amm2, or further, depending on how its components are combined. From the electrons and the real vibrations alone, the static permittivity would be 5.05.", "Optical vibrations at Γ, without the longitudinal shift, in cm⁻¹: 27i* (×3). Those marked * are infrared-active. With the field that a long polar wave brings, the highest frequency in any direction is 90 cm⁻¹."], "on_the_method": {"caveats": ["The static permittivity is too unsure to count as a result. A vibration at Γ is imaginary, at 27i cm⁻¹, so in BLYP the crystal would distort, unless zero-point motion or heat holds it."]}}, "run_times": {"this_calculation": ["Our DFT code, BLYP DFPT Γ-point phonons, permittivity and Born charges with their ground state (2 atoms, 256 k-points, 256-point k-mesh for the field's response in a reduced basis): 15 s on 4 vCPUs (Intel Xeon)."]}}